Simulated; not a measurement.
{"formula": "Rb2AcPuO6", "space_group": "Fm-3m", "property": "orbital make-up of the electronic states", "method": {"name": "r²SCAN+U (U = 1 eV on Pu), with Löwdin's projections of the states", "program": "dft", "known_error": "We haven't tested it with a U on an f shell, and without a U another choice of orbitals often changes a share by 10 to 60% of itself, and typically moves a centre by 0.1 eV, or by 0.3 for an early metal's d and 0.7 for a metal's p."}, "notes": ["The DFT code projects the states on free atoms' orbitals, made orthogonal by Löwdin's method, and our own script averages over energy, so counts and shares are approximate.", "A shell's centre is the mean energy of the middle 80% of its filled states, over all its element's atoms, and its marks are the means around their 10% and 90% points. Its count includes its share of the bonds, so a formally empty shell has one too.", "What a shell has below the lowest energy that is counted, as in the 2s bands of N, O and F, is left out, so its count can be short.", "Energies are from the valence-band top, and states are counted down to −12 eV, or −17 for Rb 4p. A shell may have gaps between its marks, so its centre is a mean and needn't be a level. Weight in a distant band can pull a mark far out, and the centre too.", "The U lowers the filled states of the shell that it acts on and raises the empty ones, so these figures depend on its size.", "In reality the 5f states of Pu are much changed by spin–orbit coupling and by correlation, which are left out, so their figures are only a rough guide.", "The shares of the highest filled and the lowest empty state are means over any states that are degenerate with them. Those within 0.3 eV can differ, since a flatter band nearby can outweigh that state.", "The rest of the states lies in shells that aren't named, such as most elements' outer s, or in no orbital, as between the atoms. Most metals' empty p shells aren't projected on, so their neighbours' counts and shares take in part of that weight.", "The d shells of Ac and Pu are wide enough to take in part of the neighbours' states, so their weight in the filled states can be too high.", "The f shell of Ac is empty in the free atom, so its count is mixed in from other states, and its weight in the filled states depends much on the projection.", "These states are calculated without spin–orbit coupling, which would split Rb 4p.", "The remaining notes are on the crystal's structure and ground state.", "With spin–orbit coupling a gap in r²SCAN+U is usually too narrow, so it needn't be nearer the real one than the gap without.", "r²SCAN+U can choose the wrong magnetic order, or give one to a crystal that really has none."], "caution": "The crystal's structure or ground state is in some doubt; see the notes after the results.", "values": {"filled_shells": {"Rb 4p": {"electrons_per_atom": 5.9, "centre_eV": -9.27, "lower_mark_eV": -9.4, "upper_mark_eV": -9.2}, "Ac 6d": {"electrons_per_atom": 1.1, "centre_eV": -2.32, "lower_mark_eV": -5.9, "upper_mark_eV": -0.6}, "Ac 5f": {"electrons_per_atom": 0.5, "centre_eV": -1.83, "lower_mark_eV": -6.9, "upper_mark_eV": -0.4}, "Pu 6d": {"electrons_per_atom": 1.7, "centre_eV": -2.86, "lower_mark_eV": -4.9, "upper_mark_eV": -2.5}, "Pu 5f": {"electrons_per_atom": 4.7, "centre_eV": -1.76, "lower_mark_eV": -2.7, "upper_mark_eV": -0.7}, "O 2p": {"electrons_per_atom": 4.6, "centre_eV": -1.7, "lower_mark_eV": -3.1, "upper_mark_eV": -0.4}}, "shares_within_0.3_eV_of_the_valence_band_top_percent": {"O 2p": 81, "Pu 5f": 8, "Ac 5f": 1, "Ac 6d": 1, "the rest": 8}, "shares_within_0.3_eV_of_the_conduction_band_bottom_percent": {"Pu 5f": 77, "O 2p": 17, "Ac 6d": 3, "Ac 5f": 1, "the rest": 3}, "shares_of_the_highest_filled_state_percent": {"O 2p": 78, "Pu 5f": 11, "the rest": 11}, "shares_of_the_lowest_empty_state_percent": {"Pu 5f": 78, "O 2p": 15, "Ac 6d": 4, "Ac 5f": 1, "the rest": 3}}, "structure": {"cell": {"a": 8.949}, "sites": [["Rb", "8c", 0.25, 0.25, 0.25], ["Ac", "4a", 0, 0, 0], ["Pu", "4b", 0.5, 0.5, 0.5], ["O", "24e", 0.2755, 0, 0]], "relaxed_in": "r²SCAN+U (U = 1 eV on Pu)", "starting_structure": "a calculated one from the Alexandria database"}, "ground_state": {"method": "r²SCAN+U", "program": "dft", "energy_above_hull_meV_per_atom": 1, "magnetic_order": "antiferromagnetic"}, "notes_on_the_results": {"notes": ["The highest energy at which Rb 4p holds most of the states is −9.15 eV, and the next band begins 5.40 eV above that.", "The remaining notes are on the crystal's structure and ground state.", "The ground state's moments on plutonium are the spins alone, without the orbital moments that spin–orbit coupling brings. The real moments on plutonium, and their order, may be quite different, or they may vanish.", "The electrons with a U may settle in several states, and this is the lowest that a search found in this cell."]}, "run_times": {"this_property": ["r²SCAN+U single point with density of states (20 atoms, 5×5×5 k-mesh, 11×11×11 k-mesh for the density of states, spin-polarised): 63 s on 16 vCPUs (AMD EPYC)."]}}